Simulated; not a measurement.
{"formula": "Pd5TeSe8", "space_group": "Cm", "property": "relaxed structure and formation energy", "method": {"name": "r²SCAN", "program": "dft", "known_error": "On compounds other than oxides and halides in our tests, it missed measured formation enthalpies by 0.06 eV per atom and volumes by 1.6% on average. Its competing phases and elements may have used any of our builds. Put on one zero, their energies agreed within 0.13 meV per atom in nine of ten, but about one magnetic run in fifty ended in another state."}, "notes": ["A learned potential took the relaxation's first steps, and DFT finished it. No distortion of lower symmetry was looked for, except any that an order of spins or orbitals brings, so the crystal may be unstable against one.", "The values with spin–orbit coupling rest on a further run, with no atom moved. All the others leave it out.", "The hull is built from a list of measured and predicted phases of these elements, in the same method. Most of those were relaxed by a learned potential and then loosely by DFT, which in a few left the potential's cell as it was.", "In our tests the cohesive energies of 22 transition metals missed by 0.4 eV per atom on average, and a compound carries its elements' errors in proportion.", "The states at the Fermi level are averaged over about 0.1 eV.", "A label such as Pd1 counts that element's sites, in the structure's order.", "Our list of phases has no other structure of this formula, so none was compared."], "values": {"formation_energy_eV_per_atom": -0.233, "energy_above_hull_meV_per_atom": 103, "cohesive_energy_eV_per_atom": 3.3, "band_gap_eV": 0.0, "states_at_fermi_level_per_eV_per_atom": 0.47, "unenhanced_sommerfeld_coefficient_mJ_per_K2_per_mol_of_atoms": 1.11, "density_g_per_cm3": 6.97, "volume_Å3_per_atom": 21.99, "magnetic_order": "none", "formation_energy_with_spin_orbit_eV_per_atom": -0.232, "band_gap_with_spin_orbit_eV": 0.0, "states_at_fermi_level_with_spin_orbit_per_eV_per_atom": 0.48, "dimensions_of_bonding": 3, "is_polar": true, "nearest_neighbours_Å": {"Pd–Se": 2.48, "Te–Se": 2.69}, "neighbours": {"Pd1 and Pd4": "6 Se at 2.51 to 2.66 Å and 1 Pd at 2.98 to 3.01 Å [PdSe₆ octahedron, angles 84 to 98°]", "Pd2": "6 Se at 2.49 to 2.61 Å and 1 Pd at 2.98 Å [PdSe₆ octahedron, angles 86 to 95°]", "Pd3": "6 Se at 2.49 to 2.57 Å [PdSe₆ octahedron, angles 87 to 94°]", "Pd5": "6 Se at 2.48 to 2.82 Å and 1 Pd at 3.01 Å [PdSe₆ octahedron, uneven bonds, angles 82 to 101°]", "Te": "3 Se (1 at 2.69 and 2 at 2.98 Å) [distorted TeSe₃ trigonal pyramid]", "Se1 and Se6": "5 Pd at 2.54 to 2.70 Å", "Se2 and Se3": "3 Pd at 2.48 to 2.51 Å", "Se4": "3 Pd (1 at 2.54 and 2 at 2.58 Å) and 2 Te at 2.98 Å", "Se5": "3 Pd (2 at 2.51 and 1 at 2.53 Å)", "Se7": "4 Pd (2 at 2.57, 1 at 2.61 and 1 at 2.82 Å) and 1 Te at 2.69 Å", "Se8": "4 Pd (2 at 2.53, 1 at 2.54 and 1 at 2.61 Å)"}, "lowest_mixture_of_other_formulas": [{"formula": "PdSe2", "space_group": "Pbca", "share_of_atoms": 0.75, "formation_energy_eV_per_atom": -0.325, "structure_is_from": "the Materials Project"}, {"formula": "PdSe", "space_group": "P4_2/m", "share_of_atoms": 0.143, "formation_energy_eV_per_atom": -0.389, "structure_is_from": "the Materials Project"}, {"formula": "PdTe2", "space_group": "P-3m1", "share_of_atoms": 0.107, "formation_energy_eV_per_atom": -0.334, "structure_is_from": "the Materials Project"}], "energy_above_that_mixture_meV_per_atom": 103}, "structure": {"cell": {"a": 19.533, "b": 3.711, "c": 8.765, "beta": 104.24}, "sites": [["Pd", "2a", 0, 0, 0], ["Pd", "2a", 0.037, 0, 0.3513], ["Pd", "2a", 0.3392, 0, 0.0033], ["Pd", "2a", 0.6357, 0, 0.6841], ["Pd", "2a", 0.6805, 0, 0.0382], ["Te", "2a", 0.8376, 0, 0.5973], ["Se", "2a", 0.1041, 0, 0.8741], ["Se", "2a", 0.1613, 0, 0.5131], ["Se", "2a", 0.255, 0, 0.176], ["Se", "2a", 0.4263, 0, 0.8305], ["Se", "2a", 0.5096, 0, 0.5208], ["Se", "2a", 0.5748, 0, 0.1866], ["Se", "2a", 0.7694, 0, 0.8293], ["Se", "2a", 0.9099, 0, 0.1652]], "relaxed_in": "r²SCAN", "before_relaxation": {"source": "a calculated one from the Alexandria database", "space_group": "Cm", "cell": {"a": 19.745, "b": 3.771, "c": 8.707, "beta": 104.45}, "sites": [["Pd", "2a", 0, 0, 0], ["Pd", "2a", 0.04, 0, 0.3556], ["Pd", "2a", 0.3398, 0, 0.011], ["Pd", "2a", 0.6387, 0, 0.6931], ["Pd", "2a", 0.6819, 0, 0.0511], ["Te", "2a", 0.8358, 0, 0.5997], ["Se", "2a", 0.1064, 0, 0.8831], ["Se", "2a", 0.1647, 0, 0.5209], ["Se", "2a", 0.2567, 0, 0.1887], ["Se", "2a", 0.4247, 0, 0.8287], ["Se", "2a", 0.5138, 0, 0.5265], ["Se", "2a", 0.5752, 0, 0.1867], ["Se", "2a", 0.7706, 0, 0.8407], ["Se", "2a", 0.912, 0, 0.1687]]}}, "notes_on_the_results": {"notes": ["Through its 6 Se, each Pd shares a face with 0 to 1 Pd, edges with 4 to 6 Pd and 0 to 2 Te, and corners with 4 to 6 Pd (Pd–Se–Pd 127 to 131°) and 0 to 2 Te. Through its 3 Se, Te shares edges with 3 Pd, and corners with 4 Pd and 2 Te (Te–Se–Te 77°).", "The formation energy is relative to fcc Pd (ferromagnetic in r²SCAN, unlike the real metal; the moments lower that metal by about 10 meV per Pd atom), trigonal Te and trigonal Se.", "No lower state came from starting with parallel or opposed spins."]}, "run_times": {"relaxation_and_ground_state": ["The learned potential PET-MAD, first guess at the structure, which DFT may not use (14 atoms): 12 s on 4 vCPUs (AMD EPYC).", "r²SCAN single point, 5 runs (14 atoms): from 32 s to 58 s (both of those: 120 k-points, light settings) on 4 vCPUs (Intel Xeon), summing to 4.1 min.", "r²SCAN single point, 8 runs: from 27 s (14 atoms, 120 k-points, spin-polarised, light settings) to 99 s (28 atoms, 60 k-points, spin-polarised, light settings) on 16 vCPUs, summing to 7.2 min.", "r²SCAN relaxation (14 atoms, 144 k-points, 8 steps): 73 s on 16 vCPUs (Intel Xeon).", "r²SCAN single point with band energies (14 atoms, 192 k-points, bands at 225 k-points): 1.9 min on 16 vCPUs (Intel Xeon).", "r²SCAN single point with density of states (14 atoms, 80 k-points, 640-point k-mesh for the density of states): 41 s on 16 vCPUs (Intel Xeon).", "r²SCAN+SOC single point with density of states (14 atoms, 80 k-points, 640-point k-mesh for the density of states): 2.3 min on 16 vCPUs (Intel Xeon).", "Together these used 3.8 vCPU-hours."]}}